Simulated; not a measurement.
{"formula": "Na2TeO4", "space_group": "Pbcn", "property": "effective masses", "method": {"name": "r²SCAN without spin–orbit coupling or phonons, as the bare bands' conductivity masses, averaged over each edge's carriers at 300 K", "program": "The DFT code and BoltzTraP2 26.3.1", "known_error": "We have no test on bands as narrow as its holes', whose masses depend strongly on the functional, and whose real carriers often hop as small polarons, while in our tests the electrons' masses of 12 semiconductors were 8% off HSE06's."}, "notes": ["A carrier's mass is the harmonic mean over directions.", "The distance to the next band is the least at one k-point, among the states within 0.1 eV of the edge.", "The remaining notes are on the crystal's structure and ground state.", "The gap in r²SCAN is typically 20 to 30% too narrow, by our tests."], "structure": {"cell": {"a": 5.736, "b": 12.151, "c": 5.214}, "sites": [["Na", "4c", 0, 0.1415, 0.25], ["Na", "4c", 0, 0.7247, 0.25], ["Te", "4c", 0, 0.4282, 0.25], ["O", "8d", 0.1791, 0.4494, 0.5716], ["O", "8d", 0.2024, 0.3256, 0.1119]], "relaxed_in": "r²SCAN", "starting_structure": "a measured one from the Crystallography Open Database"}, "values": {"electron_mass_mₑ": 0.53, "electron_masses_by_direction_mₑ": {"along c": 0.44, "along b": 0.5, "along a": 0.74}, "electron_density_of_states_mass_mₑ": 0.53, "effective_density_of_conduction_states_at_300_K_per_cm3": 9.8e+18, "conduction_bottom_at": "Γ", "distance_to_the_next_conduction_band_eV": 0.67, "hole_mass_mₑ": 6.3, "hole_masses_by_direction_mₑ": {"along a": 4.5, "along b": 4.9, "along c": 21}, "hole_density_of_states_mass_mₑ": 5.8, "effective_density_of_valence_states_at_300_K_per_cm3": 3.5e+20, "valence_top_at": "Γ", "distance_to_the_next_valence_band_eV": 0.0}, "ground_state": {"method": "r²SCAN", "program": "dft", "energy_above_hull_meV_per_atom": 0, "magnetic_order": "none"}, "run_times": {"this_property": ["r²SCAN single point with band energies, 5 runs (28 atoms, 24 k-points): from 12 s (bands at 36 k-points) to 56 s (bands at 320 k-points) on 16 vCPUs (AMD EPYC), summing to 2.4 min.", "r²SCAN single point with band energies (28 atoms, 24 k-points, bands at 4 k-points): 19 s on 4 vCPUs (AMD EPYC).", "BoltzTraP2, band interpolation and Boltzmann transport (28 atoms, 9 bands, 269 irreducible k-points): 11 s on 4 vCPUs (Intel Xeon).", "Together these used 40 vCPU-minutes."]}}